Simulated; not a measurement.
{"formula": "La2Pd2SbP", "space_group": "P-6m2", "property": "relaxed structure and formation energy", "method": {"name": "r²SCAN", "program": "dft", "known_error": "On compounds other than oxides and halides in our tests, it missed measured formation enthalpies by 0.06 eV per atom and volumes by 1.6% on average. Its competing phases and elements may have used any of our builds. Put on one zero, their energies agreed within 0.13 meV per atom in nine of ten, but about one magnetic run in fifty ended in another state."}, "notes": ["A learned potential took the relaxation's first steps, and DFT finished it. No distortion of lower symmetry was looked for, except any that an order of spins or orbitals brings, so the crystal may be unstable against one.", "The values with spin–orbit coupling rest on a further run, with no atom moved. All the others leave it out.", "The hull is built from a list of measured and predicted phases of these elements, in the same method. Most of those were relaxed by a learned potential and then loosely by DFT, which in a few left the potential's cell as it was.", "In our tests the cohesive energies of 22 transition metals missed by 0.4 eV per atom on average, and a compound carries its elements' errors in proportion.", "The states at the Fermi level are averaged over about 0.1 eV.", "A label such as Pd1 counts that element's sites, in the structure's order.", "Our list of phases has no other structure of this formula, so none was compared."], "values": {"formation_energy_eV_per_atom": -1.307, "energy_above_hull_meV_per_atom": 48, "cohesive_energy_eV_per_atom": 4.97, "band_gap_eV": 0.0, "states_at_fermi_level_per_eV_per_atom": 0.28, "unenhanced_sommerfeld_coefficient_mJ_per_K2_per_mol_of_atoms": 0.66, "density_g_per_cm3": 7.59, "volume_Å3_per_atom": 23.45, "magnetic_order": "none", "formation_energy_with_spin_orbit_eV_per_atom": -1.305, "band_gap_with_spin_orbit_eV": 0.0, "states_at_fermi_level_with_spin_orbit_per_eV_per_atom": 0.28, "dimensions_of_bonding": 3, "is_polar": false, "nearest_neighbours_Å": {"Pd–P": 2.58, "Pd–Sb": 2.58, "La–P": 3.22}, "neighbours": {"La": "3 P at 3.22 Å, 6 Pd (3 at 3.22 and 3 at 3.36 Å), 3 Sb at 3.36 Å and 1 La at 3.84 Å", "Pd1": "3 P at 2.58 Å and 6 La at 3.22 Å [PdP₃ trigonal plane]", "Pd2": "3 Sb at 2.58 Å and 6 La at 3.36 Å", "Sb": "3 Pd at 2.58 Å and 6 La at 3.36 Å", "P": "3 Pd at 2.58 Å and 6 La at 3.22 Å"}, "lowest_mixture_of_other_formulas": [{"formula": "LaPdP", "space_group": "P6_3/mmc", "share_of_atoms": 0.5, "formation_energy_eV_per_atom": -1.442, "structure_is_from": "the Materials Project"}, {"formula": "LaPdSb", "space_group": "P6_3/mmc", "share_of_atoms": 0.5, "formation_energy_eV_per_atom": -1.268, "structure_is_from": "the Materials Project"}], "energy_above_that_mixture_meV_per_atom": 48}, "structure": {"cell": {"a": 4.467, "c": 8.14}, "sites": [["La", "2g", 0, 0, 0.236], ["Pd", "1c", "1/3", "2/3", 0], ["Pd", "1f", "2/3", "1/3", 0.5], ["Sb", "1d", "1/3", "2/3", 0.5], ["P", "1e", "2/3", "1/3", 0]], "relaxed_in": "r²SCAN", "before_relaxation": {"source": "a calculated one from the Open Quantum Materials Database", "space_group": "P-6m2", "cell": {"a": 4.482, "c": 8.117}, "sites": [["La", "2g", 0, 0, 0.2363], ["Pd", "1c", "1/3", "2/3", 0], ["Pd", "1f", "2/3", "1/3", 0.5], ["Sb", "1d", "1/3", "2/3", 0.5], ["P", "1e", "2/3", "1/3", 0]]}}, "notes_on_the_results": {"notes": ["Through its 3 P, La shares a face with 1 La, edges with 3 Pd, and corners with 12 La (La–P–La 88 to 133°) and 3 Pd. Through its 3 P, Pd1 shares edges with 6 La, and corners with 6 La and 6 Pd (Pd–P–Pd 120°). That count leaves out Sb.", "The formation energy is relative to double hcp La, fcc Pd (ferromagnetic in r²SCAN, unlike the real metal; the moments lower that metal by about 10 meV per Pd atom), rhombohedral Sb and black P (measured enthalpies usually start from red P or else from white P, which lies higher).", "No lower state came from starting with parallel spins.", "It has no gap, as the valence and conduction bands overlap, by at least 0.46 eV.", "With spin–orbit coupling it has no gap, as the valence and conduction bands overlap by at least 0.45 eV. Without it there is none, as they overlap by at least 0.46 eV. The two overlaps come from different k-points, so a change in them needn't all be the coupling's."]}, "run_times": {"relaxation_and_ground_state": ["The learned potential PET-MAD, first guess at the structure, which DFT may not use (6 atoms): 16 s on 4 vCPUs (AMD EPYC).", "r²SCAN single point, 5 runs (6 atoms): from 7 s (320 k-points, light settings) to 18 s (726 k-points) on 4 vCPUs (AMD EPYC), summing to 62 s.", "r²SCAN relaxation (6 atoms, 405 k-points, 5 steps): 19 s on 4 vCPUs (AMD EPYC).", "r²SCAN single point with band energies, 3 runs (6 atoms, 405 k-points): from 11 s (bands at 10 k-points) to 22 s (bands at 147 k-points) on 4 vCPUs (AMD EPYC), summing to 46 s.", "r²SCAN single point with band energies (6 atoms, 405 k-points, bands at 416 k-points): 12 s on 16 vCPUs (AMD EPYC).", "r²SCAN single point with density of states (6 atoms, 196 k-points, 1,568-point k-mesh for the density of states): 18 s on 4 vCPUs (AMD EPYC).", "r²SCAN+SOC single point with density of states (6 atoms, 196 k-points, 1,568-point k-mesh for the density of states): 19 s on 16 vCPUs (AMD EPYC).", "r²SCAN+SOC single point with band energies (6 atoms, 196 k-points, bands at 10 k-points): 27 s on 4 vCPUs (AMD EPYC).", "Together these used 21 vCPU-minutes."]}}